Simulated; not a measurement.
{"formula": "Co4RhIr", "space_group": "F-43m", "property": "orbital make-up of the electronic states", "method": {"name": "r²SCAN, with Löwdin's projections of the states", "program": "our DFT code", "known_error": "In our tests on 61 crystals, our DFT code and VASP agreed within 0.05 eV on a centre and 1 point on a share nine times in ten, but another choice of orbitals often changes a share by 10 to 60% of itself, and typically moves a centre by 0.1 eV, or by 0.3 for an early metal's d and 0.7 for a metal's p."}, "notes": ["Our DFT code projects the states on free atoms' orbitals, made orthogonal by Löwdin's method, and our own script averages over energy, so counts and shares are approximate.", "A shell's centre is the mean energy of the middle 80% of its filled states, over all its element's atoms, and its marks are the means around their 10% and 90% points. Its count includes its share of the bonds, so a formally empty shell has one too.", "Energies are from the Fermi level, and states are counted down to −12 eV. A shell may have gaps between its marks, so its centre is a mean and needn't be a level. Weight in a distant band can pull a mark far out, and the centre too.", "Densities of states are of both spins, and are converged to about 5%, except beside narrow peaks and in dips. Those at the Fermi level are averaged over about 0.1 eV, so beside a steep edge they take in its tail.", "The rest of the states lies in shells that aren't named, such as most elements' outer s, or in no orbital, as between the atoms. Most metals' empty p shells aren't projected on, so their neighbours' counts and shares take in part of that weight.", "These states are calculated without spin–orbit coupling, which would split Ir 5d.", "The remaining notes are on the crystal's structure and ground state.", "r²SCAN puts the magnetic metals Cr, Fe and Co too low in energy beside many of their compounds, so one that has been made can seem unstable, most of all where that element is among its competing phases.", "The magnetic orders were compared without spin–orbit coupling, which is strong on Rh and Ir, and can change which is lowest.", "r²SCAN can give a metal moments that are too large, or that the real one lacks, and can choose the wrong order."], "values": {"filled_shells": {"Co 3d": {"electrons_per_atom": 7.7, "centre_eV": -3.35, "lower_mark_eV": -5.5, "upper_mark_eV": -1.2}, "Rh 4d": {"electrons_per_atom": 8.4, "centre_eV": -2.84, "lower_mark_eV": -5.4, "upper_mark_eV": -0.8}, "Ir 5d": {"electrons_per_atom": 8.1, "centre_eV": -3.1, "lower_mark_eV": -5.6, "upper_mark_eV": -0.9}}, "states_at_the_fermi_level_per_eV_per_atom": 0.61, "mean_states_per_eV_per_atom_in_ranges_from_the_fermi_level": {"−1.5 to 0 eV": 1.03, "−0.3 to 0 eV": 0.63, "0 to 0.3 eV": 0.96, "0 to 1.5 eV": 1.2}, "shares_at_the_fermi_level_percent": {"Co 3d": 63, "Rh 4d": 15, "Ir 5d": 13, "the rest": 10}, "states_at_the_fermi_level_per_eV_per_atom_of_its_element": {"Co 3d": 0.57, "Rh 4d": 0.55, "Ir 5d": 0.47}}, "structure": {"cell": {"a": 6.608}, "sites": [["Co", "16e", 0.6248, 0.6248, 0.6248], ["Rh", "4a", 0, 0, 0], ["Ir", "4c", 0.25, 0.25, 0.25]], "relaxed_in": "r²SCAN", "starting_structure": "a calculated one from the Alexandria database"}, "ground_state": {"method": "r²SCAN", "program": "our DFT code", "energy_above_hull_meV_per_atom": 1, "magnetic_order": "ferromagnetic"}, "notes_on_the_results": {"notes": ["Within 1.5 eV of the Fermi level the density of states, per eV and atom and averaged over about 0.1 eV, is highest (1.85) at −1.45 eV. It stays above half of that from −1.78 to −0.73 eV, which reaches beyond those 1.5 eV. Within 1.5 eV of the Fermi level it is lowest (0.33) at the upper end of that range."]}, "run_times": {"this_property": ["Our DFT code, r²SCAN single point with density of states (6 atoms, 9×9×9 k-mesh, 17×17×17 k-mesh for the density of states, spin-polarised): 1.7 min on 4 vCPUs (Intel Xeon)."]}}